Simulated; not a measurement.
{"subject": "A step of wet etching: the B–N bond of B(NH₂)(OH)–NHB(NH₂)₂, attacked in water by water, helped by H₃PO₄, with 3 further water molecules", "context": "The cluster is a free molecule that stands for one site of boron nitride, with no lattice to hold it. The etchant is met in hot phosphoric acid. Clusters and etchants are crossed systematically, so this needn't be a workable etch, and one step's rate isn't a film's etch rate.", "cluster_smiles": "NB(N)[NH:2][B:1](N)O", "etchant_smiles": "[OH2:3].OP(O)(O)=O", "numbered_atoms": "1 is the centre, 2 leaves it, and 3 or an atom like it attacks. Protons on N, O, S and halogens are free to move, so the names are of the starting forms.", "total_charge": 0, "method": {"search": "A learned potential (OrbMol-v2), with a correction for the solvent that we fitted to DFT, searched at random for the complexes, intermediates and saddles, with protons passing directly or by way of the other molecules. It kept only paths on which the named etchant breaks the named bond, though a water may bind the centre too, and which leave the cluster's other bonds whole. So an attack by another of the molecules, on another bond or on a capping group may be faster. Most of that search ran on a quicker network that we taught to copy the potential, which then refined the lowest. All structures are closed shells, so no path by way of radicals, or of the solid's own electrons and holes, was searched.", "structures_and_vibrations": "B3LYP-D4 in PySCF, in a C-PCM continuum of water with SMD's radii (but at least 2 Å for metals), then converged the lowest candidates, followed each saddle downhill to both its ends by relaxations in short steps, and gave the vibrations, by differences of its forces. Its basis is def2-SVP on H to F, and def2-TZVP on heavier atoms without the main groups' f functions, with diffuse functions on N, chalcogens and halogens. Every structure, vibration and energy here is from DFT or beyond. ", "energies": "Final energies are single points by PySCF, in the def2-TZVPD basis with density fitting, in SMD's continuum of water at 25 °C, with SMD18's radii for Br and I and at least 2 Å for each metal. Elements past Kr have def2's scalar-relativistic core potentials, and there is no other relativity, no spin–orbit coupling and no counterpoise correction. The second continuum is C-PCM, with 1.2 times the van der Waals radii (1.32 Å for H, and at least 2.4 Å for metals) and no surface tensions. The values in a vacuum are on the same structures. There most ions with two or more negative charges don't bind their last electrons, which only the basis holds in. CCSD(T) is a composite estimate of its basis limit in a vacuum, with ωB97M-V's solvation energy added: Hartree–Fock in quadruple zeta, MP2's correlation extrapolated from triple and quadruple zeta (both by PySCF), and Psi4's DLPNO-CCSD(T) less its local MP2 in triple zeta, with its normal cut-offs, but for a tight one on pairs and looser ones on triples. The bases are jun-cc-pV(n+d)Z for H, B to F and Al to Cl, cc-pwCVnZ for the d block, and aug-cc-pwCVnZ less its highest diffuse shell for the heavier p block, with core potentials from Cu on. The d block's outer cores and the heavier p block's d shells are correlated, and other cores are frozen. On 14 small reactions of ours, the local approximation was 0.014 eV (0.6% of their mean size) from canonical CCSD(T) on average, and at most 0.04 eV (3%), and bound every complex a little too weakly.", "charges_and_bond_orders": "Charges, Wiberg's bond orders (both in intrinsic atomic orbitals) and frontier levels are ωB97M-V's in SMD. Atoms are numbered by their lines in that point's own structure, and angles are in degrees.", "free_energies": "A free energy adds to each method's energy the zero-point and thermal terms of a rigid rotor and harmonic oscillator, with Grimme's free-rotor entropy for soft modes, at 1 mol/L. Each state is the lowest arrangement that was found for it, with no symmetry number or entropy of conformers, so values are for one bond. Changes of conformer and of hydrogen bonds, the moves of protons away from an intermediate's centre or within the reactants' and products' complexes, and a metal's uptake of water are all taken to be fast.", "barriers_and_rates": "The barrier is the largest rise in free energy along the path, from the separate reactants, their complex, or any intermediate that is reached before that rise's top. B3LYP-D4, with estimated thermal terms, judges which minima off the path are so reached. But where such a minimum seemed deep enough to raise the barrier, and its way in lay within about 30 kJ/mol of that top, ωB97M-V at 25 °C settles it for all methods. Every method's barrier is along the path that is lowest by ωB97M-V, which needn't be its own lowest. Rates are Eyring's, with no tunnelling or recrossing. The continuum is that of pure water at 25 °C at every temperature, which is a rough stand-in for a hot or concentrated bath, and its own entropy is counted in the energy. Bringing molecules together costs a gas's entropy here, so a barrier from the separate reactants probably grows too fast with temperature, by roughly 15 kJ/mol in 100 K, and these rates give no reliable activation energy. One sort of minimum off the path doesn't count towards the barrier: one with another of the molecules on its centre, if breaking the named bond from there was found to be clearly easier than returning to the path."}, "known_errors": "These calculations missed their check against measurements, in every method. On 31 measured rates of molecules in water, ωB97M-V's barriers are 13 kJ/mol (17%) off on average, which is over a hundredfold in rate. It orders 49 of 53 clearly different pairs of molecules' rates rightly, but its differences are about as far off as the measured ones are large. Against 19 etch rates of Si, Ge and their compounds, each taken as one site's barrier, it's 27 kJ/mol (30%) off, and orders only 16 of 21 clear pairs rightly, so it doesn't predict selectivities. Its 22 activation energies are 30 kJ/mol (51%) too low on average. No molecule tested an oxidation, fluoride's attack on Si, or any bond of Si or Ge but Si–O, and nothing tested HfO₂, ZrO₂, a low-k film or any III–V compound but AlN. Water's own path also runs in such a bath, so a barrier above water's doesn't mean that this etchant slows the step. In our own tests, three new searches in place of the one, with an earlier and less thorough way of following them up, moved 102 barriers by 4 kJ/mol (6%) on average, 13 of them by over 10, and by at most 26. Converging and vibrating the structures again in a triple-zeta basis on every atom moved 21 smaller cases' barriers by 1.2 kJ/mol (1.4%) on average, and by at most 4. The forces leave out the grid's response. Adding it, on a finer grid, moved 34 structures' free energies by 0.3 kJ/mol on average (0.4% of a typical barrier), and by at most 3.", "separate_reactants": {"about": "The zero of every level is the cluster alone at 1 mol/L, and the etchant together with its waters at 1 mol/L, each in the continuum.", "cluster": {"centre": "B5", "centre's_charge": 0.83, "centre's_neighbours": [{"atoms": "B5–N4", "group": "NH(B), which leaves", "length_ang": 1.435, "bond_order": 1.01, "charge": -0.87, "hydrogen_bonds_accepted": 0}, {"atoms": "B5–N6", "group": "NH₂", "length_ang": 1.424, "bond_order": 1.11, "charge": -0.86, "hydrogen_bonds_accepted": 0, "angle_from_the_leaving_atom": 121}, {"atoms": "B5–O7", "group": "OH", "length_ang": 1.396, "bond_order": 0.96, "charge": -0.75, "hydrogen_bonds_accepted": 0, "angle_from_the_leaving_atom": 118}], "highest_filled_eV": -9.038, "lowest_empty_eV": 0.592}, "etchant_with_its_waters": {"molecules": "H₃PO₄ + 4 H₂O", "highest_filled_eV": -11.133}}, "mechanism": "associative: the centre takes a new group, and the bond breaks afterwards", "lowest_path_found": [{"point": "the reactants' complex", "molecules": "B₂H₉N₄O⁺ + H₂PO₄⁻ + 4 H₂O", "free_energy_at_25_C_kJ_per_mol": {"ωB97M-V": 7.1, "PBE0-D3(BJ)": 2.5, "r²SCAN-D4": 1.0, "LC-ωPBE-D3(BJ)": 6.6, "ωB97M-V in C-PCM": 18.2}, "energy_without_thermal_terms_by_ωB97M-V_kJ_per_mol": -68.1, "centre": "B5", "centre's_charge": 0.82, "centre's_neighbours": [{"atoms": "B5–N4", "group": "NH(B), which leaves", "length_ang": 1.448, "bond_order": 0.96, "charge": -0.84, "hydrogen_bonds_accepted": 0}, {"atoms": "B5–N6", "group": "NH₂", "length_ang": 1.41, "bond_order": 1.15, "charge": -0.84, "hydrogen_bonds_accepted": 0, "angle_from_the_leaving_atom": 124}, {"atoms": "B5–O7", "group": "OH", "length_ang": 1.398, "bond_order": 0.95, "charge": -0.71, "hydrogen_bonds_accepted": 1, "angle_from_the_leaving_atom": 115}]}, {"point": "held point 1", "what": "No lower saddle was found for this part, in which B5–O14 forms. In its place this is the structure relaxed with B5–O14 held apart, from which DFT falls to the bonded side when it's let go.", "force_left_on_that_bond_eV_per_ang": 0.1, "free_energy_at_25_C_kJ_per_mol": {"ωB97M-V": 32.1, "PBE0-D3(BJ)": 27.1, "r²SCAN-D4": 20.2, "LC-ωPBE-D3(BJ)": 30.5, "ωB97M-V in C-PCM": 55.5}, "energy_without_thermal_terms_by_ωB97M-V_kJ_per_mol": -54.3, "centre": "B5", "centre's_charge": 0.87, "centre's_neighbours": [{"atoms": "B5–N4", "group": "NH(B), which leaves", "length_ang": 1.431, "bond_order": 1.0, "charge": -0.83, "hydrogen_bonds_accepted": 0}, {"atoms": "B5–N6", "group": "NH₃", "length_ang": 1.539, "bond_order": 0.75, "charge": -0.67, "hydrogen_bonds_accepted": 0, "angle_from_the_leaving_atom": 116}, {"atoms": "B5–O7", "group": "OH", "length_ang": 1.367, "bond_order": 1.06, "charge": -0.7, "hydrogen_bonds_accepted": 0, "angle_from_the_leaving_atom": 121}, {"atoms": "B5–O14", "group": "OH₂", "length_ang": 2.247, "bond_order": 0.19, "charge": -0.77, "hydrogen_bonds_accepted": 0, "angle_from_the_leaving_atom": 102}]}, {"point": "intermediate 1", "what": "an adduct", "molecules": "B₂H₁₂N₄O₂²⁺ + HPO₄²⁻ + 3 H₂O", "free_energy_at_25_C_kJ_per_mol": {"ωB97M-V": 0.7, "PBE0-D3(BJ)": -9.2, "r²SCAN-D4": -13.3, "LC-ωPBE-D3(BJ)": -9.2, "ωB97M-V in C-PCM": 20.1}, "energy_without_thermal_terms_by_ωB97M-V_kJ_per_mol": -89.9, "centre": "B5", "centre's_charge": 0.84, "centre's_neighbours": [{"atoms": "B5–N4", "group": "NH(B), which leaves", "length_ang": 1.5, "bond_order": 0.83, "charge": -0.84, "hydrogen_bonds_accepted": 0}, {"atoms": "B5–N6", "group": "NH₃", "length_ang": 1.596, "bond_order": 0.67, "charge": -0.66, "hydrogen_bonds_accepted": 0, "angle_from_the_leaving_atom": 109}, {"atoms": "B5–O7", "group": "OH", "length_ang": 1.428, "bond_order": 0.91, "charge": -0.76, "hydrogen_bonds_accepted": 0, "angle_from_the_leaving_atom": 113}, {"atoms": "B5–O14", "group": "OH₂", "length_ang": 1.556, "bond_order": 0.62, "charge": -0.64, "hydrogen_bonds_accepted": 0, "angle_from_the_leaving_atom": 111}]}, {"point": "saddle 1", "what": "Between the two ends of its descents, H30 moves from O14 to O13.", "unstable_mode_per_cm": "732i", "that_mode_mostly_changes": ["O14–H30", "O13–H30"], "free_energy_at_25_C_kJ_per_mol": {"ωB97M-V": -5.6, "PBE0-D3(BJ)": -15.2, "r²SCAN-D4": -19.8, "LC-ωPBE-D3(BJ)": -15.1, "ωB97M-V in C-PCM": 12.8}, "energy_without_thermal_terms_by_ωB97M-V_kJ_per_mol": -87.5, "note": "By ωB97M-V, with the thermal terms, it lies under a neighbouring minimum, and so is no barrier from that side.", "centre": "B5", "centre's_charge": 0.84, "centre's_neighbours": [{"atoms": "B5–N4", "group": "NH(B), which leaves", "length_ang": 1.514, "bond_order": 0.81, "charge": -0.86, "hydrogen_bonds_accepted": 0}, {"atoms": "B5–N6", "group": "NH₃", "length_ang": 1.609, "bond_order": 0.65, "charge": -0.66, "hydrogen_bonds_accepted": 0, "angle_from_the_leaving_atom": 108}, {"atoms": "B5–O7", "group": "OH", "length_ang": 1.44, "bond_order": 0.88, "charge": -0.78, "hydrogen_bonds_accepted": 0, "angle_from_the_leaving_atom": 115}, {"atoms": "B5–O14", "group": "OH₂", "length_ang": 1.511, "bond_order": 0.7, "charge": -0.68, "hydrogen_bonds_accepted": 0, "angle_from_the_leaving_atom": 112}], "other_changing_bonds": [{"atoms": "O13–H30", "length_ang": 1.213, "bond_order": 0.42}, {"atoms": "O14–H30", "length_ang": 1.206, "bond_order": 0.41}]}, {"point": "intermediate 2", "what": "an adduct", "molecules": "B₂H₁₁N₄O₂⁺ + H₂PO₄⁻ + 3 H₂O", "free_energy_at_25_C_kJ_per_mol": {"ωB97M-V": -16.7, "PBE0-D3(BJ)": -23.4, "r²SCAN-D4": -23.4, "LC-ωPBE-D3(BJ)": -23.0, "ωB97M-V in C-PCM": -6.3}, "energy_without_thermal_terms_by_ωB97M-V_kJ_per_mol": -106.7, "centre": "B5", "centre's_charge": 0.83, "centre's_neighbours": [{"atoms": "B5–N4", "group": "NH(B), which leaves", "length_ang": 1.52, "bond_order": 0.8, "charge": -0.84, "hydrogen_bonds_accepted": 0}, {"atoms": "B5–N6", "group": "NH₃", "length_ang": 1.616, "bond_order": 0.62, "charge": -0.67, "hydrogen_bonds_accepted": 0, "angle_from_the_leaving_atom": 111}, {"atoms": "B5–O7", "group": "OH", "length_ang": 1.459, "bond_order": 0.84, "charge": -0.79, "hydrogen_bonds_accepted": 1, "angle_from_the_leaving_atom": 114}, {"atoms": "B5–O14", "group": "OH", "length_ang": 1.475, "bond_order": 0.8, "charge": -0.74, "hydrogen_bonds_accepted": 1, "angle_from_the_leaving_atom": 107}]}, {"point": "saddle 2", "what": "Between the two ends of its descents, H29 moves from O12 to N4.", "unstable_mode_per_cm": "1067i", "that_mode_mostly_changes": ["N4–H29", "O12–H29"], "free_energy_at_25_C_kJ_per_mol": {"ωB97M-V": 1.7, "PBE0-D3(BJ)": -11.1, "r²SCAN-D4": -14.0, "LC-ωPBE-D3(BJ)": -12.2, "ωB97M-V in C-PCM": 22.5}, "energy_without_thermal_terms_by_ωB97M-V_kJ_per_mol": -67.9, "centre": "B5", "centre's_charge": 0.85, "centre's_neighbours": [{"atoms": "B5–N4", "group": "NH(B), which leaves", "length_ang": 1.572, "bond_order": 0.7, "charge": -0.81, "hydrogen_bonds_accepted": 1}, {"atoms": "B5–N6", "group": "NH₃", "length_ang": 1.617, "bond_order": 0.64, "charge": -0.67, "hydrogen_bonds_accepted": 0, "angle_from_the_leaving_atom": 106}, {"atoms": "B5–O7", "group": "OH", "length_ang": 1.442, "bond_order": 0.88, "charge": -0.78, "hydrogen_bonds_accepted": 0, "angle_from_the_leaving_atom": 114}, {"atoms": "B5–O14", "group": "OH", "length_ang": 1.452, "bond_order": 0.82, "charge": -0.73, "hydrogen_bonds_accepted": 1, "angle_from_the_leaving_atom": 108}], "other_changing_bonds": [{"atoms": "N4–H29", "length_ang": 1.315, "bond_order": 0.38}, {"atoms": "O12–H29", "length_ang": 1.208, "bond_order": 0.43}]}, {"point": "intermediate 3", "what": "an adduct", "molecules": "B₂H₁₁N₄O₂⁺ + H₂PO₄⁻ + 3 H₂O", "free_energy_at_25_C_kJ_per_mol": {"ωB97M-V": -35.2, "PBE0-D3(BJ)": -37.5, "r²SCAN-D4": -38.9, "LC-ωPBE-D3(BJ)": -42.8, "ωB97M-V in C-PCM": -19.7}, "energy_without_thermal_terms_by_ωB97M-V_kJ_per_mol": -118.1, "centre": "B5", "centre's_charge": 0.84, "centre's_neighbours": [{"atoms": "B5–N4", "group": "NH₂(B), which leaves", "length_ang": 1.63, "bond_order": 0.61, "charge": -0.72, "hydrogen_bonds_accepted": 0}, {"atoms": "B5–N6", "group": "NH₃", "length_ang": 1.596, "bond_order": 0.67, "charge": -0.66, "hydrogen_bonds_accepted": 0, "angle_from_the_leaving_atom": 106}, {"atoms": "B5–O7", "group": "OH", "length_ang": 1.421, "bond_order": 0.92, "charge": -0.79, "hydrogen_bonds_accepted": 0, "angle_from_the_leaving_atom": 111}, {"atoms": "B5–O14", "group": "OH", "length_ang": 1.449, "bond_order": 0.84, "charge": -0.76, "hydrogen_bonds_accepted": 1, "angle_from_the_leaving_atom": 109}]}, {"point": "saddle 3", "what": "Between the two ends of its descents, B5–N4 breaks.", "unstable_mode_per_cm": "161i", "that_mode_mostly_changes": ["N4–B5"], "free_energy_at_25_C_kJ_per_mol": {"ωB97M-V": 0.3, "PBE0-D3(BJ)": -5.3, "r²SCAN-D4": -11.8, "LC-ωPBE-D3(BJ)": -0.9, "ωB97M-V in C-PCM": 12.0}, "energy_without_thermal_terms_by_ωB97M-V_kJ_per_mol": -79.0, "centre": "B5", "centre's_charge": 0.91, "centre's_neighbours": [{"atoms": "B5–N4", "group": "NH₂(B), which leaves", "length_ang": 2.329, "bond_order": 0.17, "charge": -0.81, "hydrogen_bonds_accepted": 0}, {"atoms": "B5–N6", "group": "NH₃", "length_ang": 1.557, "bond_order": 0.71, "charge": -0.65, "hydrogen_bonds_accepted": 0, "angle_from_the_leaving_atom": 90}, {"atoms": "B5–O7", "group": "OH", "length_ang": 1.361, "bond_order": 1.05, "charge": -0.75, "hydrogen_bonds_accepted": 0, "angle_from_the_leaving_atom": 99}, {"atoms": "B5–O14", "group": "OH", "length_ang": 1.354, "bond_order": 1.07, "charge": -0.75, "hydrogen_bonds_accepted": 0, "angle_from_the_leaving_atom": 102}]}, {"point": "the products' complex", "molecules": "BH₆NO₃ + H₂PO₄⁻ + BH₇N₃⁺ + 2 H₂O", "free_energy_at_25_C_kJ_per_mol": {"ωB97M-V": -56.6, "PBE0-D3(BJ)": -58.8, "r²SCAN-D4": -65.0, "LC-ωPBE-D3(BJ)": -64.1, "ωB97M-V in C-PCM": -45.4}, "energy_without_thermal_terms_by_ωB97M-V_kJ_per_mol": -136.0, "centre": "B5", "centre's_charge": 0.88, "centre's_neighbours": [{"atoms": "B5–N4", "group": "NH₂(B), which leaves", "length_ang": 3.84, "bond_order": 0, "charge": -0.83, "hydrogen_bonds_accepted": 1}, {"atoms": "B5–N6", "group": "NH₃", "length_ang": 1.622, "bond_order": 0.62, "charge": -0.66, "hydrogen_bonds_accepted": 0}, {"atoms": "B5–O7", "group": "OH", "length_ang": 1.434, "bond_order": 0.87, "charge": -0.83, "hydrogen_bonds_accepted": 0}, {"atoms": "B5–O8", "group": "OH", "length_ang": 1.472, "bond_order": 0.78, "charge": -0.77, "hydrogen_bonds_accepted": 1}, {"atoms": "B5–O14", "group": "OH", "length_ang": 1.469, "bond_order": 0.78, "charge": -0.77, "hydrogen_bonds_accepted": 1}]}], "another_path": {"mechanism": "associative: the centre takes a new group, and the bond breaks afterwards", "points": ["the reactants' complex", {"point": "saddle 4", "what": "Between the two ends of its descents, B5–O15 forms and H29 moves from O15 to O12.", "unstable_mode_per_cm": "104i", "that_mode_mostly_changes": ["B5–O15"], "free_energy_at_25_C_kJ_per_mol": {"ωB97M-V": 48.1, "PBE0-D3(BJ)": 40.1, "r²SCAN-D4": 35.4, "LC-ωPBE-D3(BJ)": 44.3, "ωB97M-V in C-PCM": 69.2}, "energy_without_thermal_terms_by_ωB97M-V_kJ_per_mol": -29.6, "centre": "B5", "centre's_charge": 0.88, "centre's_neighbours": [{"atoms": "B5–N4", "group": "NH(B), which leaves", "length_ang": 1.431, "bond_order": 1.02, "charge": -0.83, "hydrogen_bonds_accepted": 0}, {"atoms": "B5–N6", "group": "NH₃", "length_ang": 1.527, "bond_order": 0.76, "charge": -0.69, "hydrogen_bonds_accepted": 0, "angle_from_the_leaving_atom": 122}, {"atoms": "B5–O7", "group": "OH", "length_ang": 1.371, "bond_order": 1.05, "charge": -0.71, "hydrogen_bonds_accepted": 0, "angle_from_the_leaving_atom": 117}, {"atoms": "B5–O15", "group": "OH₂", "length_ang": 2.288, "bond_order": 0.17, "charge": -0.76, "hydrogen_bonds_accepted": 0, "angle_from_the_leaving_atom": 101}]}, "intermediate 2", "saddle 2", "intermediate 3", "saddle 3", "the products' complex"]}, "other_minima": [{"point": "intermediate 4", "what": "an adduct", "molecules": "B₂H₁₁PN₄O₅ + 4 H₂O", "free_energy_at_25_C_kJ_per_mol": {"ωB97M-V": -34.5, "PBE0-D3(BJ)": -38.4, "r²SCAN-D4": -38.6, "LC-ωPBE-D3(BJ)": -43.0, "ωB97M-V in C-PCM": -19.5}, "energy_without_thermal_terms_by_ωB97M-V_kJ_per_mol": -122.8, "centre": "B5", "centre's_charge": 0.83, "centre's_neighbours": [{"atoms": "B5–N4", "group": "NH₂(B), which leaves", "length_ang": 1.614, "bond_order": 0.65, "charge": -0.7, "hydrogen_bonds_accepted": 0}, {"atoms": "B5–N6", "group": "NH₃", "length_ang": 1.586, "bond_order": 0.68, "charge": -0.65, "hydrogen_bonds_accepted": 0, "angle_from_the_leaving_atom": 108}, {"atoms": "B5–O7", "group": "OH", "length_ang": 1.432, "bond_order": 0.89, "charge": -0.76, "hydrogen_bonds_accepted": 1, "angle_from_the_leaving_atom": 110}, {"atoms": "B5–O12", "group": "O(P)", "length_ang": 1.448, "bond_order": 0.82, "charge": -0.85, "hydrogen_bonds_accepted": 0, "angle_from_the_leaving_atom": 107}]}, {"point": "intermediate 5", "what": "an adduct", "molecules": "B₂H₁₁PN₄O₅ + 4 H₂O", "free_energy_at_25_C_kJ_per_mol": {"ωB97M-V": -25.4, "PBE0-D3(BJ)": -30.6, "r²SCAN-D4": -31.5, "LC-ωPBE-D3(BJ)": -33.0, "ωB97M-V in C-PCM": -13.7}, "energy_without_thermal_terms_by_ωB97M-V_kJ_per_mol": -109.2, "centre": "B5", "centre's_charge": 0.81, "centre's_neighbours": [{"atoms": "B5–N4", "group": "NH(B), which leaves", "length_ang": 1.513, "bond_order": 0.82, "charge": -0.86, "hydrogen_bonds_accepted": 0}, {"atoms": "B5–N6", "group": "NH₃", "length_ang": 1.612, "bond_order": 0.65, "charge": -0.66, "hydrogen_bonds_accepted": 0, "angle_from_the_leaving_atom": 108}, {"atoms": "B5–O7", "group": "OH", "length_ang": 1.461, "bond_order": 0.82, "charge": -0.74, "hydrogen_bonds_accepted": 2, "angle_from_the_leaving_atom": 115}, {"atoms": "B5–O12", "group": "O(P)", "length_ang": 1.478, "bond_order": 0.76, "charge": -0.86, "hydrogen_bonds_accepted": 0, "angle_from_the_leaving_atom": 115}]}], "ways_into_side_wells": [{"from": "the reactants' complex", "to": "intermediate 5", "point": "saddle 5", "what": "Between the two ends of its descents, B5–O12 forms.", "unstable_mode_per_cm": "116i", "that_mode_mostly_changes": ["B5–O12"], "free_energy_at_25_C_kJ_per_mol": {"ωB97M-V": 40.3, "PBE0-D3(BJ)": 33.9, "r²SCAN-D4": 27.4, "LC-ωPBE-D3(BJ)": 38.6, "ωB97M-V in C-PCM": 57.8}, "energy_without_thermal_terms_by_ωB97M-V_kJ_per_mol": -40.7, "centre": "B5", "centre's_charge": 0.87, "centre's_neighbours": [{"atoms": "B5–N4", "group": "NH(B), which leaves", "length_ang": 1.421, "bond_order": 1.06, "charge": -0.83, "hydrogen_bonds_accepted": 0}, {"atoms": "B5–N6", "group": "NH₃", "length_ang": 1.538, "bond_order": 0.75, "charge": -0.67, "hydrogen_bonds_accepted": 0, "angle_from_the_leaving_atom": 117}, {"atoms": "B5–O7", "group": "OH", "length_ang": 1.35, "bond_order": 1.1, "charge": -0.72, "hydrogen_bonds_accepted": 1, "angle_from_the_leaving_atom": 123}, {"atoms": "B5–O12", "group": "O(P)", "length_ang": 2.697, "bond_order": 0.07, "charge": -1.07, "hydrogen_bonds_accepted": 1, "angle_from_the_leaving_atom": 106}]}, {"from": "intermediate 5", "to": "intermediate 4", "point": "saddle 6", "what": "Between the two ends of its descents, H27 moves from O9 to O14 and H30 moves from O14 to N4.", "unstable_mode_per_cm": "756i", "that_mode_mostly_changes": ["O9–H27", "O14–H27"], "free_energy_at_25_C_kJ_per_mol": {"ωB97M-V": 8.5, "PBE0-D3(BJ)": -1.2, "r²SCAN-D4": -7.7, "LC-ωPBE-D3(BJ)": -2.8, "ωB97M-V in C-PCM": 23.2}, "energy_without_thermal_terms_by_ωB97M-V_kJ_per_mol": -57.9, "centre": "B5", "centre's_charge": 0.82, "centre's_neighbours": [{"atoms": "B5–N4", "group": "NH(B), which leaves", "length_ang": 1.528, "bond_order": 0.8, "charge": -0.86, "hydrogen_bonds_accepted": 1}, {"atoms": "B5–N6", "group": "NH₃", "length_ang": 1.625, "bond_order": 0.62, "charge": -0.65, "hydrogen_bonds_accepted": 0, "angle_from_the_leaving_atom": 109}, {"atoms": "B5–O7", "group": "OH", "length_ang": 1.438, "bond_order": 0.89, "charge": -0.81, "hydrogen_bonds_accepted": 0, "angle_from_the_leaving_atom": 112}, {"atoms": "B5–O12", "group": "O(P)", "length_ang": 1.504, "bond_order": 0.73, "charge": -0.85, "hydrogen_bonds_accepted": 1, "angle_from_the_leaving_atom": 112}], "other_changing_bonds": [{"atoms": "N4–H30", "length_ang": 1.55, "bond_order": 0.21}, {"atoms": "O9–H27", "length_ang": 1.228, "bond_order": 0.4}, {"atoms": "O14–H27", "length_ang": 1.189, "bond_order": 0.43}, {"atoms": "O14–H30", "length_ang": 1.068, "bond_order": 0.61}]}], "net_reaction": {"about": "That bond's reaction with the neutral reagent, between separate molecules in the continuum with no explicit water, each at 1 mol/L but for water, which is pure. Against eight measured equilibria, ωB97M-V's net reactions are 28 kJ/mol (109%) too favourable for the four in which HF replaces a borate's OH, and 6 (47%) off on average for the rest.", "smiles": "NB(N)NB(N)O + O >> NB(N)N + NB(O)O", "free_energy_at_25_C_kJ_per_mol": {"ωB97M-V": -40.1, "PBE0-D3(BJ)": -38.8, "r²SCAN-D4": -41.3, "LC-ωPBE-D3(BJ)": -40.6, "CCSD(T)": -36.8, "ωB97M-V in C-PCM": -43.1}, "energy_without_thermal_terms_by_ωB97M-V_kJ_per_mol": -17.8}, "other_saddles_or_held_points": {"about": "These are the structures' own B3LYP-D4 energies, with no thermal terms, above the reactants' complex. None is on the paths above.", "list": [{"between": ["intermediate 1", "an adduct"], "is_a_saddle": true, "energy_kJ_per_mol": 42.0, "changing_bonds_ang": ["N–H 1.59", "O–H 1.16", "O–H 1.05", "O–H 1.26"]}, {"between": ["the reactants' complex", "an adduct"], "is_a_saddle": true, "energy_kJ_per_mol": 45.4, "changing_bonds_ang": ["B–O 1.99"]}]}, "starts_in_the_search": 8804, "series": ["B–NHB(NH₂)₂, with NH₂ or OH on the centre, in which what changes is the number of OH groups on the centre", "B(NH₂)(OH)–NHB(NH₂)₂ with each etchant"], "structures_ang": {"the separate cluster": ["N -0.621 2.007 1.460", "B 0.115 0.943 0.843", "N 1.485 0.731 1.188", "N -0.560 0.101 -0.131", "B -0.110 -1.018 -0.909", "N -0.981 -1.689 -1.814", "O 1.213 -1.440 -0.762", "H -0.220 2.628 2.155", "H -1.597 2.195 1.262", "H 1.975 1.302 1.867", "H 2.040 -0.010 0.778", "H -1.534 0.349 -0.290", "H -0.694 -2.483 -2.375", "H -1.949 -1.419 -1.951", "H 1.436 -2.196 -1.322"], "the reactants' complex": ["N 1.820 1.281 -0.585", "B 0.890 1.211 -1.802", "N 1.467 0.802 -3.011", "N -0.488 1.500 -1.626", "B -1.262 1.918 -0.476", "N -0.767 2.742 0.554", "O -2.577 1.442 -0.448", "O -1.260 0.142 2.978", "O 0.701 -0.497 1.246", "P 0.880 -1.885 0.665", "O 0.089 -1.976 -0.725", "O 0.193 -2.962 1.623", "O 2.285 -2.338 0.399", "O 3.942 -0.611 -0.880", "O -2.506 -1.309 -0.544", "O -2.317 -2.242 2.088", "H 2.719 0.781 -0.754", "H 1.381 0.784 0.228", "H 0.935 0.718 -3.872", "H 2.444 0.545 -3.104", "H -1.067 1.235 -2.422", "H -1.304 2.948 1.390", "H 0.118 3.235 0.513", "H -3.111 1.793 0.280", "H -0.888 0.120 3.872", "H -0.497 -0.058 2.373", "H 2.042 2.242 -0.302", "H -2.623 -0.329 -0.552", "H -0.769 -2.748 1.840", "H 3.381 -1.274 -0.397", "H 4.727 -0.493 -0.325", "H -0.869 -1.698 -0.682", "H -3.086 -1.656 -1.239", "H -2.083 -1.389 2.528", "H -2.539 -1.973 1.169"], "held point 1": ["N 1.933 0.973 1.315", "B 1.165 1.560 0.128", "N 1.887 2.258 -0.847", "N -0.231 1.288 0.106", "B -1.165 1.501 -0.956", "N -2.633 1.155 -0.648", "O -0.874 2.362 -1.977", "O 1.756 -0.368 -2.627", "O 1.908 -2.148 -0.641", "P 0.804 -2.382 0.376", "O 0.990 -1.515 1.631", "O 0.911 -3.940 0.876", "O -0.604 -2.317 -0.205", "O -0.992 -0.423 -2.104", "O -2.628 -1.058 1.023", "O -0.937 -0.484 3.165", "H 1.695 1.461 2.189", "H 2.951 1.022 1.211", "H 2.873 2.480 -0.744", "H 1.427 2.740 -1.613", "H -0.575 0.713 0.871", "H -2.704 0.314 -0.008", "H -3.170 0.956 -1.499", "H -1.568 2.465 -2.644", "H 1.980 0.483 -2.212", "H 1.834 -1.029 -1.882", "H 1.644 -0.052 1.456", "H -3.098 1.941 -0.175", "H 1.770 -4.143 1.279", "H -0.898 -1.138 -1.419", "H -0.072 -0.338 -2.446", "H -1.907 -1.580 0.577", "H -2.201 -0.789 1.868", "H -1.053 -1.042 3.948", "H -0.218 -0.926 2.631"], "intermediate 1": ["N 1.917 1.136 1.317", "B 1.015 1.654 0.180", "N 1.629 2.433 -0.824", "N -0.323 1.230 0.216", "B -1.277 1.146 -0.938", "N -2.741 0.842 -0.378", "O -1.240 2.305 -1.772", "O 1.431 0.064 -2.778", "O 1.352 -1.543 1.336", "P 1.088 -2.247 0.005", "O -0.381 -2.119 -0.441", "O 1.342 -3.842 0.252", "O 2.073 -1.886 -1.086", "O -0.991 -0.108 -1.815", "O -2.405 -1.499 1.259", "O -0.470 -0.808 3.162", "H 1.612 1.490 2.233", "H 2.907 1.378 1.211", "H 2.575 2.793 -0.732", "H 1.066 2.916 -1.517", "H -0.552 0.613 0.992", "H -3.416 0.682 -1.132", "H -3.084 1.637 0.172", "H -1.752 2.192 -2.585", "H 1.723 -0.681 -2.176", "H 1.719 0.869 -2.305", "H 1.820 0.079 1.357", "H -2.747 0.003 0.245", "H 0.786 -4.209 0.959", "H -0.116 0.024 -2.312", "H -0.780 -0.961 -1.234", "H -1.693 -1.820 0.650", "H -1.889 -1.218 2.047", "H -0.410 -1.409 3.919", "H 0.210 -1.135 2.512"], "saddle 1": ["N 1.777 1.393 1.413", "B 0.913 1.752 0.187", "N 1.550 2.486 -0.840", "N -0.392 1.237 0.178", "B -1.244 0.968 -1.044", "N -2.725 0.589 -0.543", "O -1.294 2.040 -2.004", "O 1.719 0.064 -2.681", "O 2.327 -1.839 -0.881", "P 1.337 -2.134 0.216", "O 1.526 -1.343 1.500", "O 1.552 -3.705 0.569", "O -0.138 -2.053 -0.294", "O -0.806 -0.271 -1.789", "O -2.388 -1.752 1.166", "O -0.619 -0.647 3.074", "H 1.361 1.739 2.287", "H 2.737 1.749 1.370", "H 2.456 2.925 -0.706", "H 1.015 2.885 -1.605", "H -0.627 0.674 0.994", "H -2.741 -0.245 0.075", "H -3.337 0.393 -1.342", "H -1.398 2.899 -1.573", "H 1.873 0.889 -2.182", "H 1.995 -0.650 -2.045", "H 1.804 0.337 1.491", "H -3.147 1.366 -0.024", "H 1.058 -3.995 1.353", "H -0.472 -1.158 -1.043", "H 0.051 -0.089 -2.267", "H -2.940 -2.546 1.211", "H -1.571 -2.011 0.668", "H -1.371 -1.021 2.572", "H 0.162 -0.924 2.538"], "intermediate 2": ["N 2.480 1.257 0.479", "B 1.462 0.483 1.338", "N 1.986 -0.519 2.196", "N 0.114 0.787 1.145", "B -0.540 1.856 0.283", "N -0.573 1.398 -1.267", "O 0.186 3.121 0.248", "O 0.591 -2.001 -1.897", "O -1.950 -1.122 -1.330", "P -2.614 -1.532 -0.039", "O -3.870 -2.498 -0.339", "O -3.339 -0.268 0.614", "O -1.780 -2.264 0.970", "O -1.940 1.967 0.731", "O 2.099 0.215 -2.082", "O 0.851 -2.899 0.701", "H 2.164 2.232 0.363", "H 2.503 0.846 -0.489", "H 2.981 -0.596 2.385", "H 1.415 -0.911 2.940", "H -0.539 0.204 1.663", "H -1.095 0.506 -1.361", "H 0.363 1.241 -1.663", "H 0.244 3.499 1.137", "H -0.338 -1.690 -1.765", "H 0.813 -2.387 -1.016", "H 3.434 1.258 0.854", "H -1.038 2.098 -1.853", "H -2.799 0.585 0.641", "H -2.406 2.685 0.277", "H 2.780 0.108 -2.761", "H -4.467 -2.164 -1.029", "H 1.589 -0.643 -2.057", "H -0.106 -2.671 0.830", "H 1.337 -2.181 1.153"], "saddle 2": ["N 1.957 1.654 0.805", "B 1.063 2.200 -0.299", "N 0.898 3.569 -0.417", "N 0.370 1.197 -1.106", "B 1.264 0.123 -1.825", "N 0.271 -0.742 -2.763", "O 2.309 0.685 -2.646", "O -3.019 -3.237 1.005", "O 0.361 -1.867 1.115", "P -0.572 -0.695 1.710", "O -1.633 -1.381 2.537", "O -1.211 -0.010 0.446", "O 0.299 0.303 2.451", "O 1.839 -0.742 -0.811", "O -2.153 -1.788 -1.358", "O -1.899 -0.771 5.169", "H 2.523 2.367 1.277", "H 2.578 0.915 0.445", "H 0.295 3.988 -1.120", "H 1.354 4.243 0.191", "H -0.239 1.660 -1.788", "H -0.530 -1.167 -2.261", "H -0.122 -0.181 -3.528", "H 1.981 1.329 -3.290", "H -2.557 -2.609 1.609", "H -2.803 -2.885 0.118", "H 0.956 -1.525 0.390", "H 0.794 -1.507 -3.203", "H -0.453 0.572 -0.294", "H 2.582 -1.260 -1.152", "H 1.343 1.159 1.535", "H -2.923 -1.429 -1.824", "H -1.913 -1.101 -0.684", "H -1.779 -0.974 4.206", "H -1.233 -0.094 5.357"], "intermediate 3": ["N -1.142 1.344 -2.573", "B 0.125 1.033 -2.044", "N 1.353 1.389 -2.639", "N 0.173 0.278 -0.725", "B 0.255 1.176 0.633", "N 1.679 1.894 0.593", "O -0.737 2.193 0.646", "O 1.667 -1.996 1.329", "O -4.351 -1.358 1.108", "P -2.981 -0.568 0.828", "O -3.229 0.901 0.629", "O -2.291 -1.291 -0.300", "O -2.177 -0.803 2.192", "O 0.192 0.290 1.779", "O 3.460 -0.312 0.075", "O -0.409 -3.186 0.086", "H -1.267 1.864 -3.435", "H -2.008 1.112 -2.099", "H 1.410 1.889 -3.520", "H 2.253 1.080 -2.285", "H 0.954 -0.387 -0.727", "H 1.839 2.388 1.478", "H 2.450 1.207 0.467", "H -1.648 1.824 0.656", "H 1.937 -2.564 2.066", "H 0.940 -2.484 0.855", "H -4.953 -0.904 1.721", "H 1.753 2.588 -0.158", "H -0.678 -0.307 -0.632", "H 0.782 -0.496 1.706", "H -1.262 -0.382 2.133", "H 4.334 -0.388 0.485", "H 2.905 -0.995 0.519", "H -0.207 -3.520 -0.800", "H -1.123 -2.507 -0.050"], "saddle 3": ["N 0.153 2.101 -0.323", "B 0.462 1.653 -1.667", "N -0.517 1.779 -2.701", "N 1.721 0.974 -1.925", "B 1.734 -1.225 -1.159", "N 2.991 -1.528 -2.026", "O 2.029 -0.989 0.149", "O -2.487 -0.363 4.673", "O -1.734 0.632 1.003", "P -1.580 -0.941 1.202", "O -0.109 -1.132 1.822", "O -1.545 -1.652 -0.129", "O -2.638 -1.365 2.177", "O 0.583 -1.708 -1.683", "O -2.544 -0.381 -2.380", "O 0.170 -0.072 4.201", "H -0.451 2.918 -0.245", "H 0.930 2.178 0.331", "H -0.250 1.660 -3.674", "H -1.290 2.430 -2.592", "H 1.990 0.921 -2.907", "H 3.286 -2.504 -1.881", "H 3.793 -0.935 -1.781", "H 1.249 -1.011 0.754", "H 2.810 -1.418 -3.030", "H -3.002 0.457 4.713", "H -1.000 1.082 0.470", "H 2.512 1.297 -1.370", "H -2.622 -0.712 3.751", "H -0.206 -1.673 -1.069", "H -0.783 -0.076 4.481", "H -2.262 -0.848 -1.562", "H -1.843 0.292 -2.511", "H 0.031 -0.703 2.728", "H 0.422 0.863 4.158"], "the products' complex": ["N -2.210 -2.138 -1.023", "B -1.514 -1.115 -1.674", "N -0.061 -1.382 -2.074", "N -2.031 0.174 -1.960", "B -0.350 2.598 0.498", "N -1.318 3.899 0.475", "O 0.405 2.665 -0.720", "O 0.519 2.705 1.681", "O 0.311 -0.651 1.205", "P 1.794 -0.344 0.700", "O 2.600 -1.599 0.888", "O 1.730 0.222 -0.703", "O 2.357 0.771 1.696", "O -1.202 1.410 0.632", "O 2.408 -2.973 3.245", "O 1.274 -3.527 -0.652", "H -1.793 -3.034 -0.792", "H -3.175 -2.042 -0.723", "H 0.060 -1.367 -3.094", "H 0.308 -2.287 -1.718", "H -1.550 0.807 -2.593", "H -3.030 0.356 -1.904", "H -1.948 3.884 -0.334", "H 0.925 1.838 -0.826", "H 1.746 1.570 1.728", "H 0.030 2.556 2.503", "H -0.327 0.115 1.022", "H -1.903 3.953 1.315", "H -0.777 4.769 0.424", "H -1.555 1.124 -0.236", "H 0.591 -0.658 -1.673", "H 1.490 -2.865 3.535", "H 2.460 -2.462 2.400", "H 1.917 -4.056 -1.148", "H 1.818 -2.915 -0.100"], "saddle 4": ["N -1.430 -1.389 -0.658", "B -2.040 -0.891 0.654", "N -3.390 -0.530 0.614", "N -1.269 -0.858 1.854", "B 0.099 -0.972 2.261", "N 1.182 -1.492 1.318", "O 0.352 -1.004 3.608", "O -1.006 0.938 -3.792", "O 3.120 0.825 -1.059", "P 1.647 0.780 -1.417", "O 1.574 1.162 -2.988", "O 0.805 1.807 -0.645", "O 1.039 -0.628 -1.270", "O -1.739 1.974 -1.387", "O 0.832 1.173 1.945", "O 3.761 -0.256 1.337", "H -2.066 -1.246 -1.450", "H -0.487 -0.953 -0.930", "H -3.955 -0.571 -0.228", "H -3.892 -0.190 1.429", "H -1.845 -0.598 2.657", "H 2.133 -1.153 1.580", "H 1.209 -2.519 1.335", "H 1.286 -1.080 3.850", "H -1.256 1.526 -4.521", "H -1.394 1.352 -2.977", "H -1.253 -2.401 -0.608", "H 1.088 -1.194 0.309", "H 0.789 1.453 0.986", "H -0.791 1.949 -1.064", "H -1.976 2.913 -1.417", "H 3.566 0.142 0.443", "H 0.146 1.691 2.390", "H 4.512 -0.849 1.192", "H 0.650 1.090 -3.352"], "intermediate 4": ["N 3.047 0.348 0.401", "B 2.090 1.223 0.935", "N 2.247 2.618 1.076", "N 0.746 0.637 1.372", "B -0.450 0.597 0.289", "N -0.762 2.090 -0.149", "O -1.628 0.050 0.893", "O -4.077 0.941 -0.049", "O -1.252 -2.228 -0.602", "P -0.540 -1.368 -1.628", "O -1.342 -0.934 -2.819", "O 0.062 -0.100 -0.872", "O 0.771 -2.094 -2.171", "O 0.251 -3.090 1.469", "O 2.388 -2.609 -0.121", "O -2.582 1.508 -2.352", "H -2.163 0.641 -2.570", "H 2.880 -0.644 0.241", "H 1.582 3.209 1.564", "H 3.101 3.099 0.812", "H 0.399 1.124 2.207", "H -1.211 2.638 0.593", "H 0.070 2.607 -0.453", "H -3.241 0.599 0.350", "H -4.677 0.180 -0.067", "H -1.702 -0.894 0.639", "H 0.099 -2.488 2.213", "H -1.416 2.047 -0.959", "H 3.950 0.674 0.072", "H 1.707 -2.831 0.566", "H -0.358 -2.775 0.748", "H 1.420 -2.339 -1.445", "H 2.968 -3.383 -0.182", "H 0.870 -0.340 1.664", "H -3.249 1.288 -1.665"], "intermediate 5": ["N 2.202 -0.909 1.114", "B 1.395 -1.880 0.231", "N 2.146 -2.856 -0.453", "N 0.002 -1.707 0.172", "B -0.868 -0.602 0.727", "N -2.336 -1.218 0.981", "O -0.382 -0.015 1.973", "O -3.205 -2.047 -1.637", "O -1.577 -0.177 -2.593", "P -0.790 0.767 -1.720", "O -1.410 2.228 -1.944", "O -1.089 0.541 -0.186", "O 0.698 0.793 -1.987", "O 2.575 1.462 -0.308", "O 0.891 2.447 1.664", "O -0.626 3.932 -0.055", "H -0.040 4.637 -0.370", "H 3.033 -1.336 1.535", "H 3.151 -2.958 -0.357", "H 1.722 -3.532 -1.080", "H -0.467 -2.335 -0.479", "H -2.750 -1.579 0.097", "H -2.320 -1.988 1.657", "H 1.588 2.184 1.022", "H -4.112 -1.792 -1.860", "H -2.628 -1.332 -2.028", "H -0.413 -0.624 2.724", "H -2.971 -0.502 1.348", "H 2.515 -0.076 0.558", "H 3.344 1.819 -0.775", "H 1.874 1.262 -1.002", "H -0.082 3.413 0.597", "H 0.415 1.605 1.848", "H 1.604 -0.526 1.859", "H -1.089 2.900 -1.271"], "saddle 5": ["N 2.239 -1.310 1.158", "B 1.273 -1.203 2.338", "N 1.809 -0.935 3.595", "N -0.127 -1.327 2.060", "B -0.751 -1.633 0.821", "N -2.267 -1.391 0.725", "O -0.090 -2.204 -0.209", "O -3.177 -2.069 -1.872", "O -0.808 -1.001 -2.427", "P -0.409 0.409 -1.964", "O -1.221 1.403 -2.962", "O -0.886 0.691 -0.539", "O 1.080 0.686 -2.149", "O 2.503 1.187 -0.014", "O 0.199 2.921 0.397", "O -0.613 3.918 -2.057", "H 0.131 4.309 -2.541", "H 3.156 -1.687 1.421", "H 1.233 -0.825 4.424", "H 2.804 -0.825 3.766", "H -0.742 -1.094 2.838", "H -2.685 -1.750 -0.166", "H -2.786 -1.787 1.519", "H 1.136 2.649 0.391", "H -3.908 -1.499 -2.152", "H -2.347 -1.613 -2.188", "H -0.413 -1.927 -1.122", "H -2.419 -0.373 0.716", "H 1.841 -1.888 0.404", "H 3.401 1.414 -0.298", "H 1.982 1.010 -0.863", "H -0.242 3.665 -1.174", "H -0.260 2.076 0.113", "H 2.402 -0.349 0.735", "H -1.038 2.351 -2.725"], "saddle 6": ["N 0.945 1.496 0.963", "B 1.069 0.491 1.964", "N 1.811 0.732 3.158", "N 0.454 -0.827 1.748", "B -0.901 -1.069 1.085", "N -2.028 -0.181 1.846", "O -1.312 -2.443 1.187", "O -0.590 1.959 -3.061", "O 0.907 -1.231 -1.879", "P -0.623 -1.322 -1.656", "O -1.321 -0.508 -2.804", "O -0.953 -0.536 -0.320", "O -1.168 -2.712 -1.606", "O 2.179 -1.852 0.076", "O 1.996 1.261 -2.435", "O -2.011 2.114 -0.673", "H 1.399 2.399 1.031", "H 0.514 1.318 0.065", "H 2.311 1.596 3.336", "H 1.884 0.055 3.909", "H 0.532 -1.418 2.578", "H -2.113 -0.472 2.826", "H -2.951 -0.297 1.415", "H -1.419 -2.832 0.298", "H 0.369 1.873 -2.842", "H -1.015 0.458 -2.946", "H 1.593 -1.589 -0.925", "H -1.813 0.822 1.846", "H -1.722 1.187 -0.544", "H 1.504 -1.485 0.817", "H 2.211 -2.818 0.172", "H 2.557 1.189 -3.222", "H 1.680 0.344 -2.259", "H -1.030 2.246 -2.228", "H -2.946 2.048 -0.920"]}, "run_times": ["search by a learned potential (OrbMol-v2) plus a model of solvation (35 atoms): 1,251 s on 32 vCPUs (AMD EPYC).", "convergence of saddles, with the descents to their ends, by B3LYP-D4 in C-PCM water, in PySCF, 11 runs (35 atoms): 520 to 1,501 s each on 16 vCPUs (AMD EPYC, Intel Xeon).", "relaxation of the lowest candidates by B3LYP-D4 in C-PCM water, in PySCF, 7 runs (35 atoms): 357 to 1,335 s each on 16 vCPUs (AMD EPYC).", "vibrations by B3LYP-D4 in C-PCM water, in PySCF, 14 runs (35 atoms): 1,033 to 2,163 s each on 32 vCPUs (AMD EPYC, Intel Xeon).", "def2-TZVPD single points in PySCF, in four functionals in SMD water, and in ωB97M-V also in C-PCM and a vacuum, 16 runs (35 atoms): 1,040 to 1,581 s each on 8 vCPUs (AMD EPYC, Intel Xeon).", "search by a learned potential (OrbMol-v2) plus a model of solvation, 4 runs (15 to 35 atoms): 162 to 1,662 s each on 16 vCPUs (AMD EPYC, Intel Xeon).", "relaxation of the lowest candidates by B3LYP-D4 in C-PCM water, in PySCF, 4 runs (3 to 15 atoms): 17 to 130 s each on 4 vCPUs (AMD EPYC, Intel Xeon).", "vibrations by B3LYP-D4 in C-PCM water, in PySCF, 4 runs (3 to 15 atoms): 7 to 301 s each on 4 vCPUs (AMD EPYC, Intel Xeon).", "relaxation of the lowest candidates by B3LYP-D4 in C-PCM water, in PySCF, 2 runs (20 atoms): 146 to 182 s each on 8 vCPUs (AMD EPYC).", "vibrations by B3LYP-D4 in C-PCM water, in PySCF, 2 runs (20 atoms): 343 to 352 s each on 16 vCPUs (AMD EPYC, Intel Xeon).", "def2-TZVPD single points in PySCF, in four functionals in SMD water, and in ωB97M-V also in C-PCM and a vacuum, 6 runs (3 to 20 atoms): 18 to 464 s each on 4 vCPUs (AMD EPYC, Intel Xeon).", "search by a learned potential (OrbMol-v2) plus a model of solvation, 3 runs (3 to 10 atoms): 10 to 273 s each on 4 vCPUs (AMD EPYC)."]}